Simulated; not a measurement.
{"formula": "La2SbO2", "space_group": "I4/mmm", "property": "Bader charges", "method": {"name": "r²SCAN, with Bader's analysis of the density", "program": "our DFT code", "known_error": "In our tests on over 100 crystals, our DFT code's and VASP's mean charges of an element differed by 0.01 e in the median, and by about 0.3 e at most, in perchlorates, where our DFT code's match a calculation with all the electrons."}, "notes": ["A Bader charge is not an oxidation state: in a salt it's usually smaller, and in an alloy it also counts how the atoms share the space.", "Our own script averages the atoms' charges, and gives any maximum of the density on a bond between two like atoms of a non-metal or metalloid to those atoms.", "Electrons between the atoms, as in an electride, count as an atom's unless the density has a maximum there.", "The values leave out spin–orbit coupling."], "structure": {"cell": {"a": 4.053, "c": 14.049}, "sites": [["La", "4e", 0, 0, 0.3373], ["Sb", "2a", 0, 0, 0], ["O", "4d", 0, 0.5, 0.25]], "relaxed_in": "r²SCAN", "starting_structure": "a calculated one, made by putting other elements into a structure from the Materials Project or the Crystallography Open Database and relaxing it with the learned potential PET-OMat"}, "values": {"mean_charges_e": {"La": 1.98, "Sb": -1.25, "O": -1.35}, "mean_basin_volumes_Å3": {"La": 20.9, "Sb": 46.3, "O": 13.7}}, "ground_state": {"method": "r²SCAN", "program": "our DFT code", "energy_above_hull_meV_per_atom": 17, "magnetic_order": "none"}, "notes_on_the_results": {"notes": ["The remaining notes are on the crystal's structure and ground state.", "The crystal lies 17 meV per atom above another structure of this formula, one from our own calculations in space group Cmce."]}, "run_times": {"this_property": ["Our DFT code, r²SCAN single point with Bader charges (5 atoms, 800 k-points): 7 s on 4 vCPUs (AMD EPYC)."]}}